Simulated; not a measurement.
{"material": "La5Ni6In11", "space_group": "Cmmm (65)", "method": "Plane-wave PAW DFT in our DFT code, on a perfect, fully ordered crystal, which may really be disordered, or stable only at another pressure or temperature. The main method, r²SCAN, relaxed it at 0 K within its space group, and searched its primitive cell for a lower electronic or magnetic state. Its Fermi surface is in r²SCAN, PBEsol, LAK (the meta-GGA of Lebeda, Aschebrock and Kümmel), HSE06 and r²SCAN with spin–orbit coupling, all from that structure and any moments, with no further search. Spin–orbit coupling is left out unless it's named. The interpolated bands were cut into sheets at a row of energies, for a thermal mean at 295 K, and Chambers's formula was summed over the electrons' semiclassical orbits on them, without magnetic breakdown. Except in any section on phonons, the scattering isn't calculated. Every state is assumed to have either the same mean free path λ or the same relaxation time, whose size then cancels from the weak-field Hall coefficient. In r²SCAN, PBEsol and r²SCAN with spin–orbit coupling the sheets are the program's coarser ones, since the run with the usual ones failed. The Hall tensors for assumed scattering in r²SCAN, PBEsol and r²SCAN with spin–orbit coupling, at 295 K, and any bands' parts of them, come instead from further runs, in which our own code summed the weak-field limit of Chambers's formula over the sheets' triangles, with no orbits. Those sheets were cut at the usual accuracy.", "definitions": "The Hall tensor R is that of E = (R B) × J, and is negative for electrons. Its mean is a third of its trace. The Hall density is 1/|eR|, from that mean, and counts the carriers only for a single round pocket. ρλ is the resistivity times an equal path, and its mean is that of the mean conductivity. The Hall mobility is the size of the mean R over the mean resistivity, so in an anisotropic metal it mixes directions. It's left out where the anisotropy is extreme, or puts it above the mobility for every choice of axes. The ballistic conductance is per area of the named plane. x lies along a, y in the plane of a and b, and z at right angles to both.", "tests": "Our tests, as shares of a Hall tensor's largest component (or of 0.5e-10 m³/C, if that is more), for assumed scattering: in the main method, finer meshes and sheets moved about 4,000 metals' tensors at 0 K by a median 0.3%, about one in 100 by over 10%, and the worst by 56%. Our own sum over the triangles stands in for the orbits where the usual sheets failed, where ρλ differs over tenfold between directions, or where the tensors at 0 and 295 K lie very far apart. In PBEsol, VASP with BoltzTraP2 repeated 131 cells of up to 8 atoms within a median 2.5% for equal paths and 5% for equal times, though a tenth were over about 20% off, and the worst 73%. The finer settings moved the mean transverse magnetoresistance at 100 T nm by a median 0.3% of itself and up to 20%, where it's over 0.001%. HSE06's k-mesh is twice as coarse as the others', and neither it nor the phonons' meshes were tested.", "lab_check": "Our Hall coefficients missed their lab check, which was fixed beforehand for equal paths. In 15 nonmagnetic compounds at room temperature, two of them silicides and none an aluminide, the main method's differed from the measured ones by a median 59%, with one sign wrong, and 5 of 14 elements' signs were wrong too. For equal times the compounds' differed by 57%, with no sign wrong. With the phonons' own scattering they differed by 39%, with no sign wrong, in the 14 that gave a value. Most of the measurements are of films or were read off figures, and three doubtful ones were left out. Other studies of three of our worst misses, which we looked for only afterwards, differ from those used by up to tenfold and lie nearer to ours, so these figures may overstate our errors up to twofold.", "doubts": ["Some of these results are doubtful; see the notes after them."], "with_the_phonons'_scattering": "Its phonons weren't calculated, so its stability is unchecked too.", "Hall_coefficient_at_295_K_for_assumed_scattering_1e-10_m3_C": {"r²SCAN": {"equal_mean_free_paths": {"field along a": -3.4, "field along b": 13.2, "field along c": -9.27, "mean": 0.171}, "equal_relaxation_times": {"field along a": -1.06, "field along b": 15.9, "field along c": -1.63, "mean": 4.4}}, "PBEsol": {"equal_mean_free_paths": {"field along a": 0.113, "field along b": 8.65, "field along c": -4.13, "mean": 1.54}, "equal_relaxation_times": {"field along a": -0.209, "field along b": 11.1, "field along c": 0.414, "mean": 3.75}}, "LAK": {"equal_mean_free_paths": {"field along a": -3.98, "field along b": 15.9, "field along c": -16.5, "mean": -1.53}, "equal_relaxation_times": {"field along a": -1.56, "field along b": 18.7, "field along c": -1.25, "mean": 5.3}}, "HSE06": {"equal_mean_free_paths": {"field along a": -4.57, "field along b": 12.0, "field along c": -31.2, "mean": -7.9}, "equal_relaxation_times": {"field along a": -1.08, "field along b": 16.7, "field along c": -12.0, "mean": 1.21}}, "r²SCAN with spin–orbit coupling": {"equal_mean_free_paths": {"field along a": -3.49, "field along b": 12.7, "field along c": -10.8, "mean": -0.541}, "equal_relaxation_times": {"field along a": -1.23, "field along b": 14.8, "field along c": -3.54, "mean": 3.35}}}, "its_mean_for_equal_paths": {"sign": "The methods disagree on its sign.", "range_across_methods_1e-10_m3_C": 9.44, "as_percent_of_their_mean_size": 400.0, "equal_times_give_the_opposite_sign_in": ["LAK", "HSE06", "r²SCAN with spin–orbit coupling"]}, "from_that_mean": {"PBEsol": {"sign": "as of holes", "Hall_density_1e22_per_cm3": 4.04, "Hall_density_per_atom": 0.888, "Hall_mobility_for_each_nm_of_path_cm2_V_s": 0.396}}, "by_band_in_r²SCAN_for_equal_paths": {"about": "The bands near the Fermi level, upwards in energy, but for those with next to no part. Two that a screw axis sticks together on a face of the zone count as one.", "bands": [{"percent_of_the_conductivity": 1.6, "part_of_the_mean_Hall_coefficient_1e-10_m3_C": 2.3}, {"percent_of_the_conductivity": 3.2, "part_of_the_mean_Hall_coefficient_1e-10_m3_C": 4.74}, {"percent_of_the_conductivity": 32.0, "part_of_the_mean_Hall_coefficient_1e-10_m3_C": 0.018}, {"percent_of_the_conductivity": 21.9, "part_of_the_mean_Hall_coefficient_1e-10_m3_C": -0.972}, {"percent_of_the_conductivity": 22.0, "part_of_the_mean_Hall_coefficient_1e-10_m3_C": -0.328}, {"percent_of_the_conductivity": 19.3, "part_of_the_mean_Hall_coefficient_1e-10_m3_C": -5.59}]}, "magnetoresistance": {"about": "The rise of the resistivity in a field, in % and to no finer than 0.001, for equal paths. It depends only on the field times the path. A mean is over fields and currents along x, y and z. These values have no lab check.", "transverse_mean": {"r²SCAN": {"100 T nm": 3.1, "1000 T nm": 74.0}, "PBEsol": {"100 T nm": 3.3, "1000 T nm": 75.0}, "LAK": {"100 T nm": 3.2, "1000 T nm": 77.0}, "HSE06": {"100 T nm": 3.6, "1000 T nm": 80.0}, "r²SCAN with spin–orbit coupling": {"100 T nm": 2.8, "1000 T nm": 73.0}}, "longitudinal_mean": {"r²SCAN": {"100 T nm": 1.4, "1000 T nm": 27.0}, "PBEsol": {"100 T nm": 1.3, "1000 T nm": 23.0}, "LAK": {"100 T nm": 1.5, "1000 T nm": 27.0}, "HSE06": {"100 T nm": 1.5, "1000 T nm": 28.0}, "r²SCAN with spin–orbit coupling": {"100 T nm": 1.3, "1000 T nm": 26.0}}, "in_r²SCAN_at_100_T_nm": {"field along x": {"current along x": 2.0, "current along y": 4.6, "current along z": 0.75}, "field along y": {"current along x": 6.1, "current along y": 1.9, "current along z": 1.3}, "field along z": {"current along x": 2.8, "current along y": 2.8, "current along z": 0.37}}}, "Fermi_surface": {"r²SCAN": {"rho_lambda_1e-16_ohm_m2": {"along a": 76.4, "along b": 83.5, "along c": 22.5, "mean": 43.1}, "mean_speed_1e5_m_s": 3.6, "ballistic_conductance_1e15_S_m2": {"(001)": 0.255, "(100)": 0.112, "(010)": 0.113, "(110)": 0.114, "(101)": 0.249, "(011)": 0.249, "(111)": 0.243}}, "PBEsol": {"rho_lambda_1e-16_ohm_m2": {"along a": 66.3, "along b": 66.5, "along c": 21.3, "mean": 39.0}, "mean_speed_1e5_m_s": 3.29, "ballistic_conductance_1e15_S_m2": {"(001)": 0.273, "(100)": 0.13, "(010)": 0.134, "(110)": 0.134, "(101)": 0.267, "(011)": 0.268, "(111)": 0.262}}, "LAK": {"rho_lambda_1e-16_ohm_m2": {"along a": 88.7, "along b": 106.0, "along c": 23.2, "mean": 46.9}, "mean_speed_1e5_m_s": 3.74, "ballistic_conductance_1e15_S_m2": {"(001)": 0.243, "(100)": 0.0972, "(010)": 0.0939, "(110)": 0.0986, "(101)": 0.237, "(011)": 0.237, "(111)": 0.231}}, "HSE06": {"rho_lambda_1e-16_ohm_m2": {"along a": 82.9, "along b": 97.9, "along c": 23.2, "mean": 45.9}, "mean_speed_1e5_m_s": 4.37, "ballistic_conductance_1e15_S_m2": {"(001)": 0.245, "(100)": 0.104, "(010)": 0.0981, "(110)": 0.105, "(101)": 0.239, "(011)": 0.238, "(111)": 0.233}}, "r²SCAN with spin–orbit coupling": {"rho_lambda_1e-16_ohm_m2": {"along a": 78.7, "along b": 85.4, "along c": 22.5, "mean": 43.6}, "mean_speed_1e5_m_s": 3.55, "ballistic_conductance_1e15_S_m2": {"(001)": 0.253, "(100)": 0.109, "(010)": 0.11, "(110)": 0.112, "(101)": 0.247, "(011)": 0.247, "(111)": 0.242}}}, "at_0_K": {"Hall_coefficient_1e-10_m3_C": {"r²SCAN": {"equal_mean_free_paths": {"field along a": -8.96, "field along b": 13.8, "field along c": -20.9, "mean": -5.34}, "equal_relaxation_times": {"field along a": -2.3, "field along b": 19.6, "field along c": -5.65, "mean": 3.88}}, "LAK": {"equal_mean_free_paths": {"field along a": -10.6, "field along b": 21.3, "field along c": -52.1, "mean": -13.8}, "equal_relaxation_times": {"field along a": -2.63, "field along b": 23.9, "field along c": 0.983, "mean": 7.43}}, "HSE06": {"equal_mean_free_paths": {"field along a": -11.1, "field along b": 16.8, "field along c": -56.2, "mean": -16.9}, "equal_relaxation_times": {"field along a": -1.96, "field along b": 21.2, "field along c": -12.6, "mean": 2.2}}, "r²SCAN with spin–orbit coupling": {"equal_mean_free_paths": {"field along a": -9.04, "field along b": 14.0, "field along c": -22.4, "mean": -5.8}, "equal_relaxation_times": {"field along a": -2.48, "field along b": 18.7, "field along c": -7.84, "mean": 2.78}}}, "largest_change_of_a_component_with_finer_meshes_and_sheets_in_r²SCAN": {"equal_mean_free_paths": {"1e-10_m3_C": 0.85, "percent_of_the_largest_component": 4.1}, "equal_relaxation_times": {"1e-10_m3_C": 0.23, "percent_of_the_largest_component": 1.2}}}, "copper_calculated_likewise": {"Hall_coefficient_at_295_K_1e-10_m3_C": {"with_the_phonons'_scattering": {"r²SCAN": -0.399, "PBEsol": -0.389, "RPBE": -0.477}, "equal_mean_free_paths": {"r²SCAN": -0.357, "PBEsol": -0.358, "LAK": -0.35, "HSE06": -0.375}, "equal_relaxation_times": {"r²SCAN": -0.452, "PBEsol": -0.453, "LAK": -0.444, "HSE06": -0.472}}, "transverse_magnetoresistance_at_100_T_nm_percent": {"r²SCAN": 0.027, "PBEsol": 0.027, "LAK": 0.027, "HSE06": 0.028}}, "structure_in_r²SCAN": {"conventional_cell": {"lengths_A": [14.7134, 14.7374, 4.4603], "angles_deg": [90.0, 90.0, 90.0]}, "primitive_vectors_A": [[7.3567, -7.3687, 0.0], [7.3567, 7.3687, 0.0], [0.0, 0.0, 4.4603]], "fractional_sites": [["La", 0.0, 0.0, 0.0], ["La", 0.1882, 0.5357, 0.5], ["La", 0.8118, 0.4643, 0.5], ["La", 0.5357, 0.1882, 0.5], ["La", 0.4643, 0.8118, 0.5], ["Ni", 0.5902, 0.4098, 0.0], ["Ni", 0.4098, 0.5902, 0.0], ["Ni", 0.9424, 0.2241, 0.5], ["Ni", 0.0576, 0.7759, 0.5], ["Ni", 0.2241, 0.9424, 0.5], ["Ni", 0.7759, 0.0576, 0.5], ["In", 0.5, 0.5, 0.5], ["In", 0.7741, 0.2259, 0.0], ["In", 0.2259, 0.7741, 0.0], ["In", 0.3374, 0.3374, 0.0], ["In", 0.6626, 0.6626, 0.0], ["In", 0.1918, 0.1918, 0.5], ["In", 0.8082, 0.8082, 0.5], ["In", 0.036, 0.3441, 0.0], ["In", 0.964, 0.6559, 0.0], ["In", 0.3441, 0.036, 0.0], ["In", 0.6559, 0.964, 0.0]]}, "notes_on_the_results": {"doubts": ["In HSE06 the program warned of a possible lower state, with a gap or unpaired spins, though true metals can get that warning too. None was searched for.", "In r²SCAN its bands' parts of the mean Hall coefficient for equal paths nearly cancel, so unequal scattering could change even its sign.", "In r²SCAN its ρλ differs 3.7-fold between directions, so a polycrystal's Hall coefficient can lie far from this mean."]}, "run_times": ["r²SCAN relaxation of the crystal, with a search for lower electronic states, in our DFT code (22 atoms): 531 s on 32 vCPUs (AMD EPYC 9755).", "r²SCAN Fermi sheets at 295 K, with their orbits in a magnetic field, in our DFT code, in which at least one calculation stopped for want of memory: 484 s on 16 vCPUs (Intel Xeon).", "r²SCAN Fermi sheets at 295 K, with their orbits in a magnetic field, in our DFT code (22 atoms): 141 s on 16 vCPUs (Intel Xeon).", "r²SCAN Fermi sheets at 0 K, with their orbits in a magnetic field, in our DFT code, 2 runs (22 atoms): 158 to 207 s each on 16 vCPUs (AMD EPYC 9755, Intel Xeon).", "PBEsol Fermi sheets at 295 K, with their orbits in a magnetic field, in our DFT code, in which at least one calculation stopped for want of memory: 422 s on 16 vCPUs (AMD EPYC 9755).", "PBEsol Fermi sheets at 295 K, with their orbits in a magnetic field, in our DFT code (22 atoms): 204 s on 16 vCPUs (Intel Xeon).", "LAK Fermi sheets at 295 K, with their orbits in a magnetic field, in our DFT code (22 atoms): 319 s on 16 vCPUs (AMD EPYC).", "LAK Fermi sheets at 0 K, with their orbits in a magnetic field, in our DFT code (22 atoms): 232 s on 16 vCPUs (Intel Xeon).", "HSE06 Fermi sheets at 295 K, with their orbits in a magnetic field, in our DFT code (22 atoms): 1,204 s on 16 vCPUs (Intel Xeon).", "HSE06 Fermi sheets at 0 K, with their orbits in a magnetic field, in our DFT code (22 atoms): 1,400 s on 16 vCPUs (Intel Xeon).", "r²SCAN with spin–orbit coupling Fermi sheets at 295 K, with their orbits in a magnetic field, in our DFT code, in which at least one calculation stopped for want of memory: 1,189 s on 16 vCPUs (Intel Xeon).", "r²SCAN with spin–orbit coupling Fermi sheets at 295 K, with their orbits in a magnetic field, in our DFT code (22 atoms): 226 s on 16 vCPUs (AMD EPYC).", "r²SCAN with spin–orbit coupling Fermi sheets at 0 K, with their orbits in a magnetic field, in our DFT code (22 atoms): 3,988 s on 16 vCPUs (Intel Xeon).", "r²SCAN Fermi sheets at 295 K, for the sum over their triangles, in our DFT code (22 atoms): 800 s on 16 vCPUs (Intel Xeon).", "PBEsol Fermi sheets at 295 K, for the sum over their triangles, in our DFT code (22 atoms): 642 s on 16 vCPUs (Intel Xeon).", "r²SCAN with spin–orbit coupling Fermi sheets at 295 K, for the sum over their triangles, in our DFT code, in which at least one calculation stopped for want of memory: 449 s on 16 vCPUs (Intel Xeon).", "r²SCAN with spin–orbit coupling Fermi sheets at 295 K, for the sum over their triangles, in our DFT code (22 atoms): 1,224 s on 32 vCPUs (AMD EPYC)."]}